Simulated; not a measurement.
{"formula": "NdVO4", "space_group": "I4_1/amd", "property": "relaxed structure and ground state", "method": {"name": "r²SCAN+D3", "program": "our DFT code", "in_general": "The crystal is relaxed with density functional theory in our DFT code, a plane-wave PAW code, using r²SCAN+D3, with spin. That is r²SCAN, a meta-GGA functional, with the D3(BJ) correction for dispersion forces. DFT starts from a learned potential's guess (PET-MAD or PET-OMat) where that lies near the starting structure, and from the starting structure too where the guess goes far. A few collinear magnetic orders are tried wherever a moment survives, and the relaxation keeps the starting symmetry unless such an order lowers it. All this is at 0 K, for perfectly ordered crystals, without zero-point energy, spin–orbit coupling or a Hubbard U. D3 adds an attraction between pairs of atoms, whose strength goes by their elements and their numbers of neighbours. It is used with Becke–Johnson damping and without its three-body term. D4 has one, but its pair terms differ too, since they depend on charges and have other fitted numbers. In the binding between layers, chains or molecules, that difference outweighed the triples in about half of 38 crystals that we compared. For some elements the pairs' strength can change abruptly with the number of neighbours, which put steps of up to 75 meV per atom in the energies of their measured crystals as we scaled the cells. Such steps turned up with Cr, Mn, Fe, Co, Ni, Ge, Mo, Tc, Ru, Pd, In, Sn, W, Re, Tl and Pb, though seldom with some of them.", "caveats": ["Holding 4f in the core leaves false steps in formation energy. Beyond La's own error against measurement, our sesquioxides in plain r²SCAN are bound too weakly by 0.4 eV for each Pr, 0.25 for Nd and 0.1 for Sm, and too strongly by up to 0.1 for Tb to Er and 0.2 for Tm.", "The steps are smaller in alloys. The energy above competing phases mostly cancels these steps. A frozen 4f shell overstates the lanthanides' contraction. In our r²SCAN tests against measured cells, insulators' volumes were typically 2% too large with Pr or Nd and 1 to 2% too small with Dy to Tm, against 0.5% too large with Y, La or Lu.", "Our PAW files hold the 4f electrons of Nd in the core, as those of a trivalent ion, so its 4f moments and levels are left out unless a method treats that shell by name."]}, "notes": ["Nd is calculated as trivalent, with its 4f electrons held in the core, so their moment and levels are left out. Its PAW file is pslibrary's, regenerated by Quantum ESPRESSO 7.5's atomic code with an added f projector that was set by agreement with VASP.", "Holding 4f in the core leaves false steps in formation energy. Beyond La's own error against measurement, our sesquioxides in plain r²SCAN are bound too weakly by 0.4 eV for each Pr, 0.25 for Nd and 0.1 for Sm, and too strongly by up to 0.1 for Tb to Er and 0.2 for Tm. Gd's and Lu's, with 4f in the valence, are 0.15 and 0.2 too weak on that scale. The steps are smaller in alloys. The energy above competing phases mostly cancels these steps. A frozen 4f shell overstates the lanthanides' contraction. In our r²SCAN tests against measured cells, insulators' volumes were typically 2% too large with Pr or Nd and 1 to 2% too small with Dy to Tm, against 0.5% too large with Y, La or Lu."], "structure": {"origin_choice": 2, "cell": {"a": 7.338, "c": 6.427}, "sites": [["Nd", "4a", 0, 0.75, 0.125], ["V", "4b", 0, 0.25, 0.375], ["O", "16h", 0, 0.0704, 0.2061]], "relaxed_in": "r²SCAN+D3", "starting_structure": "a measured one from the Crystallography Open Database", "before_relaxation": {"space_group": "I4_1/amd", "origin_choice": 2, "cell": {"a": 7.33, "c": 6.43}, "sites": [["Nd", "4a", 0, 0.75, 0.125], ["V", "4b", 0, 0.25, 0.375], ["O", "16h", 0, 0.06, 0.225]]}}, "values": {"volume_Å3_per_atom": 14.42, "density_g_per_cm3": 4.97, "formation_energy_eV_per_atom": -3.256, "band_gap_eV": 3.39, "least_direct_gap_eV": 3.39, "magnetic_order_without_4f_moments": "none"}, "measured": ["Measured at an unlisted temperature: a = 7.330 Å and c = 6.430 Å (Milligan and Vernon, Journal of Physical Chemistry 56, 145, 1952; COD 1527827). The relaxed volume is 0.2% larger. In the measured cell, the relaxed fractional coordinates put every atom within 0.15 Å of its measured place."], "notes_on_the_results": {"notes": ["Relaxed NdVO₄: space group I4_1/amd, 12 atoms in the primitive cell, 14.42 Å³ per atom, 4.97 g/cm³", "Neighbours: Nd has 8 O (4 at 2.41 and 4 at 2.50 Å) [distorted NdO₈ triangular dodecahedron]. V has 4 O at 1.71 Å [VO₄ tetrahedron, angles 101 to 114°]. O has 1 V at 1.71 Å and 2 Nd at 2.41 and 2.50 Å. The shortest Nd–V distance is 3.21 Å.", "DFT ends in this structure both from the starting structure and from a learned potential's guess.", "Formation energy: −3.256 eV per atom, from double hcp Nd (space group P6_3/mmc), bcc V (space group Im-3m) and O₂ molecules.", "Magnetism: no moments survive from a start with parallel spins. Nd's 4f moment is left out, since its 4f electrons are held in the core.", "Band gap (r²SCAN+D3): 3.39 eV, direct, at Γ."]}, "run_times": {"this_calculation": ["The learned potential PET-OMat, first guess at the structure, which DFT may not use (12 atoms): 9 s on 4 vCPUs (AMD EPYC).", "Our DFT code, r²SCAN+D3 single point, 3 runs (12 atoms): from 6 s (45 k-points, spin-polarised) to 9 s (4×4×4 k-mesh, spin-polarised) on 4 vCPUs (AMD EPYC), summing to 22 s.", "Our DFT code, r²SCAN+D3 relaxation, 2 runs (12 atoms): 7 s (32 k-points, 5 steps) and 8 s (45 k-points, 6 steps) on 4 vCPUs (AMD EPYC).", "Our DFT code, r²SCAN+D3 single point with band energies, 3 runs (12 atoms, 45 k-points): from 5 s (bands at 9 k-points) to 8 s (bands at 60 k-points) on 4 vCPUs (AMD EPYC), summing to 19 s.", "s-dftd3, D3 dispersion energies at several volumes (12 atoms): 1 s on 4 vCPUs (AMD EPYC).", "Together these used 4.4 vCPU-minutes."]}}